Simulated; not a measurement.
{"material": "amorphous SiO₂/largely crystalline HfO₂ with an oxide layer of 50% Hg and 50% Zr", "family": "dipole layers between amorphous silica and largely crystalline hafnia", "design": {"dopant": "Zr", "codopant": "Hg", "share": 50}, "added_cations_1e14_per_cm2": {"Hg": 3.63, "Zr": 3.63}, "method": "Learned potentials made this structure. NEP89 quenched the two films, and PET-MAD relaxed them, and then, with every mass set to 25 u, melted the middle of the stack at 5000 K, held it at 3200 K for 4.5 ps, cooled it to 1400 K in 9 ps and then to 100 K, and relaxed it. r²SCAN at 500 eV (PAW, Γ point, dipole correction) then relaxed it for up to 12 steps, towards 0.12 eV/Å. Atoms tagged 0 stayed where the potentials put them, and those tagged 2 moved as one body. The undoped stacks' and crystalline oxides' values were calculated beforehand in the DFT code, with the same PAW files. A threshold shift is the vacuum step of a blank, which is the same stack with a layer of HfO₂, less this stack's.", "check_against_measurements": "This method missed its check: for six elements, differences between mean shifts were 0.32 V off, where 0.25 was allowed and predicting no change gives 0.44. That supports a large change's direction, and not its size. The other quantities are unchecked. No measured shift was compared for Hg. No measured shift was compared for Zr.", "limits": "There is no silicon channel, gate metal or fixed charge, and the layer was put at the interface by hand. The potentials have no explicit long-range electrostatics. PET-MAD's energies favour large dipoles more than r²SCAN's do, so it probably exaggerates differences between layers. The slab's free faces can set its gap. The melt's height is fixed by an assumed volume for each oxide, which the added thickness mostly repeats.", "note": "This is one small glass. Its step scatters from glass to glass by 0.6 to 1.2 V, depending on the layer, so only the mean of many is a prediction. A state's shares are as the DFT code divides it among the atoms, and another division would give other shares.", "zero_of_the_shifts": "The blank only adds HfO₂ to HfO₂, which should shift nothing, yet its vacuum step lies 0.26 ± 0.05 V from that of the stack with no layer, for an unknown cause. So the zero of these shifts is unsure by about that much, and those from the blank were mostly more negative than the measured ones.", "r2SCAN": {"vacuum_step_hafnia_less_silica_eV": -1.87, "slab_gap_eV": 3.349, "highest_filled_state_shares": {"O": 0.95, "Si": 0.0, "Hf": 0.03, "Zr": 0.01, "Hg": 0.01}, "lowest_empty_state_shares": {"O": 0.5, "Si": 0.02, "Hf": 0.04, "Zr": 0.05, "Hg": 0.39}, "threshold_shift_V": 0.408, "largest_force_left_eV_per_angstrom": 0.091, "dopants": {"Hg": {"effective_coordination_number": 2.03, "oxygen_bond_angstrom": 2.018, "share_of_its_oxygens_on_Si": 0.38, "share_of_its_oxygens_on_Hf": 0.25}, "Zr": {"effective_coordination_number": 4.94, "oxygen_bond_angstrom": 2.043, "share_of_its_oxygens_on_Si": 0.33, "share_of_its_oxygens_on_Hf": 0.5}}, "Si_O_Si_bridges": 41, "oxygens_on_one_Si": 14, "O_O_bonds": 0}, "structure_from_the_learned_potentials": {"cell_angstrom": [10.5, 10.5, 29.0], "elements": "O Si O O O O O O O O O O O Si Si Si O O Si Si O O O O Si Si O Si Si O Si O Si O O O O Si O Si Si O O O Si O O O O O Si O O O O O O O Si O Si O Si O O Si Si Si Si O O O Hf O O Hf Hf O O O O O O O O O O O O Hf O O O Hf O Hf O O O O O O Hf O Hf O O Hf Hf Hf O O Hf O O O Hf Hf O O O O Hf O Hf Hf O Hf O Hf O Hf O O Hf Hf O O O Hf O O O Hf O O Zr Hg Zr O Hg O O Zr O Zr O O O Hg O O O Hg", "tags": "01100111000100001100110111110001100100111000001010010110000111100011001111121122222111212221111211212221112211212222112211212122112221122211121211111111111111111111", "positions_angstrom": [[9.02, 7.674, 5.984], [6.007, 8.352, 13.318], [1.376, 5.282, 15.164], [6.569, 7.898, 8.593], [5.704, 0.952, 7.635], [2.337, 10.324, 14.864], [6.548, 6.876, 12.75], [2.675, 1.5, 9.885], [7.184, 9.766, 6.046], [5.627, 4.313, 5.418], [6.888, 3.154, 7.302], [4.192, 5.806, 12.464], [9.786, 10.264, 5.943], [10.114, 6.482, 6.322], [3.222, 9.884, 6.264], [6.782, 3.162, 5.674], [6.29, 8.585, 14.886], [8.678, 2.509, 13.838], [4.653, 4.762, 6.683], [9.652, 3.538, 5.958], [5.688, 6.11, 10.309], [3.136, 7.54, 10.88], [3.261, 10.345, 7.816], [5.891, 2.87, 9.643], [5.256, 4.756, 16.69], [2.036, 7.853, 9.716], [1.881, 9.471, 9.662], [3.391, 7.247, 12.46], [9.175, 4.836, 8.58], [6.327, 1.685, 5.183], [5.993, 0.391, 6.111], [7.153, 10.178, 9.947], [2.989, 1.004, 13.975], [0.166, 2.249, 5.817], [3.303, 5.57, 6.259], [4.419, 8.379, 12.993], [5.41, 5.811, 7.649], [2.508, 6.942, 6.676], [4.763, 0.165, 10.87], [5.839, 2.87, 11.254], [7.734, 8.823, 9.282], [2.224, 7.022, 8.268], [3.272, 8.268, 6.183], [9.987, 6.098, 7.914], [8.67, 9.215, 6.474], [1.891, 0.118, 5.642], [8.385, 7.916, 10.428], [4.352, 3.371, 7.52], [6.744, 1.616, 11.743], [10.084, 5.055, 5.511], [0.534, 0.724, 6.346], [9.718, 4.651, 10.08], [1.067, 7.062, 5.964], [2.661, 0.669, 12.41], [6.327, 4.249, 11.985], [8.748, 9.251, 8.096], [8.274, 3.358, 5.102], [9.363, 3.619, 7.541], [5.638, 2.512, 8.108], [4.28, 2.63, 11.641], [6.342, 0.092, 11.274], [10.072, 3.644, 16.366], [1.75, 6.862, 15.078], [4.597, 10.316, 5.543], [0.81, 0.624, 7.975], [6.348, 6.304, 8.849], [3.571, 1.215, 11.219], [5.7, 5.776, 11.887], [2.168, 0.381, 8.865], [7.698, 5.417, 8.844], [6.68, 9.555, 12.452], [0.713, 7.281, 10.398], [9.441, 8.749, 16.251], [9.144, 10.29, 15.078], [7.119, 8.685, 20.179], [1.953, 0.697, 23.465], [2.064, 9.925, 19.826], [0.515, 6.109, 19.733], [3.702, 7.096, 23.897], [3.702, 9.903, 23.838], [7.2, 9.905, 23.845], [7.204, 1.846, 23.896], [3.702, 4.654, 23.843], [7.257, 0.611, 19.97], [7.001, 6.026, 19.645], [3.718, 3.536, 20.216], [8.942, 4.7, 21.889], [1.94, 3.732, 18.097], [8.951, 7.421, 22.081], [8.951, 0.699, 23.468], [5.451, 9.948, 21.884], [7.947, 9.377, 17.683], [2.33, 2.467, 14.263], [5.466, 10.081, 19.759], [0.223, 9.153, 20.257], [1.952, 5.948, 23.47], [5.388, 8.728, 18.143], [6.824, 3.383, 20.246], [8.941, 9.949, 21.883], [8.846, 4.011, 18.654], [7.2, 4.656, 23.851], [5.451, 4.7, 21.888], [5.453, 0.698, 23.469], [3.633, 6.006, 19.31], [5.426, 4.844, 19.798], [8.982, 7.408, 18.971], [3.702, 1.844, 23.895], [0.203, 3.284, 22.369], [1.776, 0.111, 16.723], [1.974, 4.865, 19.819], [1.95, 4.696, 21.887], [7.394, 1.754, 16.57], [3.704, 8.534, 22.366], [1.953, 2.169, 22.078], [5.452, 7.421, 22.084], [1.95, 9.944, 21.882], [3.758, 7.559, 17.961], [9.098, 5.596, 19.88], [0.2, 9.903, 23.835], [0.203, 7.096, 23.895], [5.441, 1.172, 18.382], [9.196, 1.256, 18.684], [0.203, 8.533, 22.365], [2.892, 7.183, 16.225], [7.202, 3.289, 22.372], [8.888, 9.731, 19.495], [7.204, 7.097, 23.898], [3.703, 3.285, 22.369], [0.401, 3.465, 20.255], [7.26, 2.145, 18.689], [0.204, 1.844, 23.894], [8.951, 5.95, 23.472], [5.454, 2.171, 22.083], [3.158, 1.682, 16.767], [7.096, 7.536, 18.181], [5.453, 5.949, 23.473], [8.952, 2.173, 22.081], [0.201, 4.654, 23.84], [8.102, 7.111, 16.415], [3.62, 2.104, 18.651], [1.616, 1.166, 18.823], [1.952, 7.418, 22.08], [9.592, 6.196, 12.892], [7.202, 8.538, 22.369], [4.64, 1.066, 14.144], [0.558, 1.685, 16.413], [9.606, 6.476, 10.977], [9.121, 4.35, 13.332], [1.975, 3.529, 15.888], [5.456, 6.239, 17.389], [6.422, 10.447, 15.76], [0.099, 9.664, 17.53], [6.376, 4.444, 15.556], [9.144, 1.715, 15.518], [2.704, 9.289, 17.973], [0.029, 2.704, 18.39], [0.424, 7.72, 15.442], [3.723, 0.696, 20.094], [3.801, 4.423, 16.118], [9.083, 5.375, 16.291], [5.428, 3.741, 18.035], [2.186, 7.176, 13.523], [3.695, 8.644, 20.224], [5.526, 2.806, 14.655]]}, "structure_after_r2SCAN": {"cell_angstrom": [10.5, 10.5, 29.0], "elements": "O Si O O O O O O O O O O O Si Si Si O O Si Si O O O O Si Si O Si Si O Si O Si O O O O Si O Si Si O O O Si O O O O O Si O O O O O O O Si O Si O Si O O Si Si Si Si O O O Hf O O Hf Hf O O O O O O O O O O O O Hf O O O Hf O Hf O O O O O O Hf O Hf O O Hf Hf Hf O O Hf O O O Hf Hf O O O O Hf O Hf Hf O Hf O Hf O Hf O O Hf Hf O O O Hf O O O Hf O O Zr Hg Zr O Hg O O Zr O Zr O O O Hg O O O Hg", "tags": "01100111000100001100110111110001100100111000001010010110000111100011001111121122222111212221111211212221112211212222112211212122112221122211121211111111111111111111", "positions_angstrom": [[9.02, 7.674, 5.984], [5.942, 8.21, 13.308], [1.358, 4.875, 15.117], [6.569, 7.898, 8.593], [5.704, 0.952, 7.635], [2.224, 9.919, 14.751], [6.524, 6.765, 12.725], [2.689, 1.493, 9.882], [7.184, 9.766, 6.046], [5.627, 4.313, 5.418], [6.888, 3.154, 7.302], [4.181, 5.644, 12.403], [9.786, 10.264, 5.943], [10.114, 6.482, 6.322], [3.222, 9.884, 6.264], [6.782, 3.162, 5.674], [6.252, 8.354, 14.883], [8.901, 2.205, 13.748], [4.653, 4.762, 6.683], [9.652, 3.538, 5.958], [5.676, 6.069, 10.293], [3.059, 7.428, 10.897], [3.261, 10.345, 7.816], [5.846, 2.802, 9.662], [5.233, 4.258, 16.673], [2.005, 7.834, 9.717], [1.908, 9.459, 9.666], [3.344, 7.056, 12.448], [9.175, 4.836, 8.58], [6.327, 1.685, 5.183], [5.993, 0.391, 6.111], [7.174, 10.135, 9.985], [2.9, 0.615, 13.9], [0.166, 2.249, 5.817], [3.303, 5.57, 6.259], [4.348, 8.197, 13.019], [5.41, 5.811, 7.649], [2.508, 6.942, 6.676], [4.749, 0.076, 10.844], [5.805, 2.773, 11.272], [7.749, 8.795, 9.289], [2.224, 7.022, 8.268], [3.272, 8.268, 6.183], [9.987, 6.098, 7.914], [8.67, 9.215, 6.474], [1.891, 0.118, 5.642], [8.369, 7.858, 10.433], [4.352, 3.371, 7.52], [6.705, 1.522, 11.78], [10.084, 5.055, 5.511], [0.534, 0.724, 6.346], [9.725, 4.633, 10.075], [1.067, 7.062, 5.964], [2.582, 0.45, 12.308], [6.329, 4.156, 11.951], [8.748, 9.251, 8.096], [8.274, 3.358, 5.102], [9.363, 3.619, 7.541], [5.638, 2.512, 8.108], [4.261, 2.499, 11.71], [6.315, 0.0, 11.291], [10.098, 3.21, 16.355], [1.756, 6.452, 15.059], [4.597, 10.316, 5.543], [0.81, 0.624, 7.975], [6.348, 6.304, 8.849], [3.549, 1.107, 11.215], [5.694, 5.668, 11.851], [2.168, 0.381, 8.865], [7.698, 5.417, 8.844], [6.596, 9.443, 12.471], [0.643, 7.303, 10.362], [9.42, 8.318, 16.217], [9.187, 9.875, 15.05], [7.119, 8.144, 20.139], [1.946, 0.139, 23.426], [2.045, 9.398, 19.769], [0.501, 5.56, 19.722], [3.695, 6.538, 23.858], [3.695, 9.345, 23.798], [7.194, 9.347, 23.806], [7.197, 1.288, 23.856], [3.695, 4.096, 23.804], [7.245, 0.081, 19.965], [6.99, 5.497, 19.591], [3.714, 2.99, 20.185], [8.935, 4.142, 21.85], [1.933, 3.205, 18.075], [8.944, 6.864, 22.042], [8.944, 0.142, 23.428], [5.444, 9.39, 21.845], [7.936, 8.892, 17.664], [2.249, 2.063, 14.272], [5.474, 9.555, 19.724], [0.221, 8.604, 20.228], [1.946, 5.39, 23.43], [5.385, 8.211, 18.119], [6.818, 2.856, 20.216], [8.934, 9.391, 21.844], [8.85, 3.485, 18.642], [7.193, 4.098, 23.812], [5.444, 4.142, 21.849], [5.446, 0.141, 23.43], [3.626, 5.461, 19.273], [5.415, 4.32, 19.77], [8.983, 6.872, 18.898], [3.695, 1.286, 23.856], [0.196, 2.727, 22.33], [1.769, -0.388, 16.657], [1.968, 4.326, 19.792], [1.943, 4.138, 21.848], [7.517, 1.366, 16.561], [3.697, 7.976, 22.327], [1.946, 1.611, 22.039], [5.445, 6.863, 22.045], [1.943, 9.387, 21.843], [3.758, 7.063, 17.957], [9.081, 5.077, 19.852], [0.193, 9.346, 23.796], [0.196, 6.538, 23.856], [5.465, 0.649, 18.335], [9.213, 0.736, 18.751], [0.196, 7.975, 22.326], [2.922, 6.723, 16.189], [7.195, 2.732, 22.333], [8.898, 9.214, 19.474], [7.197, 6.54, 23.859], [3.696, 2.727, 22.33], [0.418, 2.907, 20.231], [7.284, 1.623, 18.69], [0.197, 1.287, 23.855], [8.944, 5.392, 23.433], [5.448, 1.614, 22.044], [3.16, 1.144, 16.731], [7.096, 7.024, 18.132], [5.446, 5.391, 23.434], [8.945, 1.615, 22.042], [0.194, 4.096, 23.801], [8.09, 6.655, 16.337], [3.619, 1.566, 18.612], [1.623, 0.646, 18.793], [1.945, 6.861, 22.041], [9.574, 5.981, 12.9], [7.195, 7.98, 22.33], [4.543, 0.643, 14.036], [0.554, 1.212, 16.426], [9.593, 6.425, 11.009], [9.247, 4.077, 13.254], [1.927, 3.12, 15.88], [5.456, 5.742, 17.35], [6.5, 10.131, 15.822], [0.077, 9.198, 17.52], [6.324, 3.933, 15.516], [9.227, 1.323, 15.409], [2.688, 8.783, 17.915], [0.023, 2.18, 18.368], [0.45, 7.318, 15.469], [3.727, 0.15, 20.047], [3.76, 3.953, 16.139], [9.066, 4.917, 16.27], [5.423, 3.238, 18.005], [2.158, 6.856, 13.518], [3.669, 8.091, 20.164], [5.451, 2.321, 14.627]]}, "run_times": ["melt and quench of 2 cells with the learned potential PET-MAD, 64 runs (164 atoms): 2,432 to 6,068 s each on 4 vCPUs (AMD EPYC, Intel Xeon).", "r²SCAN relaxation, 117 runs (164 atoms): 139 to 2,108 s each on 16 vCPUs (AMD EPYC, Intel Xeon).", "HSE06 single point, 2 runs (164 atoms): 415 to 482 s each on 16 vCPUs (AMD EPYC)."]}